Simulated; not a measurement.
{"formula": "Zr6Os7Ga16", "space_group": "Fm-3m", "property": "optical response and colour of a metal", "method": {"name": "r²SCAN", "program": "dft", "known_error": "In our tests on 21 metals, its reflectance near 633 nm missed the measured one by 4 percentage points in the median, but by 19 to 28 in copper, TiN and AuAl₂, and in an earlier test by 38 in VN."}, "notes": ["The spectrum is that of independent particles, without local fields or spin–orbit coupling. The free electrons' damping isn't calculated, but taken as 0.1 eV. The transitions between bands are smeared by 0.1 eV, and their lifetimes, which would smooth peaks and dips, are left out.", "A reflectance is a flat surface's at normal incidence, and the colour is that of its mirror reflection in daylight. They and ε are means over polarisations. The film is free-standing and has that mean ε, and the sunlight is AM1.5G. The sphere is far smaller than the wavelength, and a value for a range is a mean over photon energy.", "The lowest plasmon is taken as the first energy at which ε₁ rises through zero with an ε₂ under 2, or under 5 if that zero is sharp. The strongest peak of energy loss can lie far higher. Over 8 eV ε₁ often grazes zero, so the plasmon can be many eV wide, and another zero could have counted. Its energy hasn't been tested against measurement."], "structure": {"cell": {"a": 12.357}, "sites": [["Zr", "24e", 0.2823, 0, 0], ["Os", "4a", 0, 0, 0], ["Os", "24d", 0, 0.25, 0.25], ["Ga", "32f", 0.1238, 0.1238, 0.1238], ["Ga", "32f", 0.3448, 0.3448, 0.3448]], "relaxed_in": "r²SCAN", "starting_structure": "a calculated one from the Materials Project"}, "values": {"unscreened_plasma_energy_of_free_electrons_eV": 2.66, "lowest_plasmon_eV": 18.45, "interband_onset_eV": null, "reflectance_percent": {"450 nm": 41, "550 nm": 56, "633 nm": 59, "650 nm": 59}, "permittivity_at_633_nm": {"ε1": -5.2, "ε2": 20}, "interband_ε2": {"0.5 eV": 106, "0.75 eV": 81, "1 eV": 41, "1.25 eV": 31, "1.5 eV": 28, "2 eV": 19, "3 eV": 10, "5 eV": 12}, "plasmonic_quality_−ε1/ε2_at_633_nm": 0.26, "colour_CIELAB": {"L*": 80, "a*": -4, "b*": 12, "C*": 13}, "sunlight_absorbed_by_an_opaque_piece_percent": 40, "daylight_through_a_10_nm_film_percent": 26, "absorption_of_a_small_sphere_in_water_um2_per_um3": {"400 to 700 nm": 20, "700 to 1350 nm": 4.9}, "mean_interband_ε2_from_800_to_2500_nm": 53}, "ground_state": {"method": "r²SCAN", "program": "dft", "energy_above_hull_meV_per_atom": 103, "magnetic_order": "none"}, "notes_on_the_results": {"notes": ["The mean ε₁ first rises through zero at 0.37 eV, but with an ε₂ of 116 that is too damped to count as a plasmon. The lowest zero that is sharp, or has little loss, is the plasmon at 18.45 eV.", "Up to 8 eV, the mean ε₂ of the transitions between bands has local peaks of 12 at 5.0 eV and 12 at 7.2 eV. It is already over 1 at 0.3 eV, the lowest energy that is looked at, so no onset is given. A clear window, in which it stays under 1 just above the plasmon, is looked for only where the plasmon lies under 5 eV.", "Between 0.5 and 5 eV, a small sphere of it in water absorbs with its most prominent peak at 3.20 eV, where its cross-section for each volume is 33 μm² per μm³ and ε is 0.65 + 8.5i. The sphere's plasmon needs ε₁ near −3.5 and a small ε₂.", "The remaining notes are on the crystal's structure and ground state.", "Spin–orbit coupling takes the ground state's density of states at the Fermi level from 0.41 to 0.54 per eV per atom."]}, "run_times": {"this_property": ["r²SCAN single point with independent-particle optics (29 atoms, 5×5×5 k-mesh, 403 bands, k·p interpolation between the k-points): 2.1 min on 4 vCPUs (Intel Xeon)."]}}